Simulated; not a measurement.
{"formula": "Ga4SnSb2Se", "space_group": "I-42m", "property": "large polarons", "method": {"name": "r²SCAN+rVV10, by Fröhlich's model and Feynman's solution of it, from the band masses, the Born charges and the vibrations at Γ, with the response to a field in r²SCAN", "program": "dft", "known_error": "In our tests on six simple semiconductors and halides, the electrons' coupling lay within 20% of the value that follows from measurements in five (listed by Devreese, arXiv:cond-mat/0004497) and was half of it in CuCl (whose measured phonon we took from memory), and holes, edges of d or f bands and compounds of Pb, Bi or Po weren't tested."}, "notes": ["Spin–orbit coupling is left out. Where an edge is made of the levels of Sn or Sb or Se, other than s levels, it can change that carrier's mass severalfold, and the other values change with the mass.", "Masses are in electron masses, at the polar phonons' energy from each band edge, and α is the Fröhlich coupling. The model leaves out short-range forces, which can trap a carrier whatever its α.", "Here k is in the reciprocal vectors of the cell that is given.", "The remaining notes are on the crystal's structure and ground state.", "The ground state's two gaps alone don't show whether spin–orbit coupling has inverted the bands.", "With spin–orbit coupling a gap in r²SCAN+rVV10 is usually too narrow, unless the bands are inverted, so it needn't be nearer the real one than the gap without."], "caution": "Some of these results are doubtful; see the notes after them.", "structure": {"cell": {"a": 6.032, "c": 12.081}, "sites": [["Ga", "8i", 0.2473, 0.2473, 0.3778], ["Sn", "2a", 0, 0, 0], ["Sb", "4d", 0, 0.5, 0.25], ["Se", "2b", 0, 0, 0.5]], "relaxed_in": "r²SCAN+rVV10", "starting_structure": "a calculated one from the Alexandria database"}, "values": {"electron_frohlich_coupling": 0.039, "electron_polaron_binding_meV": 0.94, "electron_polaron_mass_m_e": 0.032, "hole_frohlich_coupling": 0.097, "hole_polaron_binding_meV": 2.4, "hole_polaron_mass_m_e": 0.19, "mean_longitudinal_polar_phonon_meV": 24}, "ground_state": {"method": "r²SCAN+rVV10", "program": "dft", "energy_above_hull_meV_per_atom": 47, "magnetic_order": "none"}, "notes_on_the_results": {"notes": ["ε∞ is 15.45 and ε₀ is 18.1, and 1/ε∞ − 1/ε₀, as a mean over directions, is 0.00936. The longitudinal polar modes that screen most lie between 18 and 30 meV.", "Electrons, at Γ: the conductivity mass is 0.032, and α uses ⟨√m⟩² = 0.030. Summed over the polar modes, α is 0.04, and with a mean phonon of 24 meV the length √(ħ/2mω) is 72.5 Å. The polaron is bound by 0.94 meV, and its mass is 0.032. Another valley at the zone-boundary point k = (0.5, 0.5, 0), 0.09 eV further from the gap, is left out.", "Holes, at Γ: the conductivity mass is 0.18, and α uses ⟨√m⟩² = 0.20. Summed over the polar modes, α is 0.10, and with a mean phonon of 24 meV the length √(ħ/2mω) is 28.2 Å. The polaron is bound by 2.4 meV, and its mass is 0.19. With the band's anisotropy, the coupling adds to the polaron's mass, to first order, as α = 0.15 would in a round band. By direction and band, the masses run from about 0.025 to 0.51 or more, so one mass stands for them only roughly.", "Each band within 0.12 eV of an edge is calculated out to 0.4 Å⁻¹ from it, and interpolated smoothly between the calculated directions. The conductivity mass is from the carriers' mean squared speed in those bands, by Boltzmann's weights. Their kT is set to two fifths of the phonons' energy, so that a parabolic band's current would be carried at that energy.", "For the coupling and the range of masses, a band is taken as a parabola in each direction, which understates α and the polaron's mass where it flattens further out. Where it doesn't reach the phonons' energy, the parabola is fitted where it comes nearest to that, and is rough. In the coupling, a split-off band counts by its Boltzmann factor at 300 K, or is left out if it's over 0.04 eV away and flat in some direction. A polaron's mass is the conductivity mass times the factor that Feynman's whole solution gives for the ellipsoid that best fits its band.", "With so narrow a calculated gap, ε∞ and a light band's mass can be far off, and the polarons' values with them.", "Spin–orbit coupling may invert the bands, and these values, which leave it out, could then be far off.", "The remaining notes are on the crystal's structure and ground state.", "In r²SCAN+rVV10, a gap as narrow as this crystal's is often half the real one, or less."]}, "run_times": {"this_property": ["r²SCAN+rVV10 finite-difference Γ-point phonons with their ground state (8 atoms, 200 k-points): 2.8 min on 4 vCPUs (Intel Xeon 6975P-C).", "r²SCAN DFPT permittivity and Born charges with their ground state (8 atoms, 200 k-points, further k-points of its own for the field's response): 15 min on 4 vCPUs (AMD EPYC 7R43).", "r²SCAN+rVV10 single point with band energies, 5 runs (8 atoms, 5×5×5 k-mesh): from 11 s (bands at 4 k-points) to 34 s (bands at 169 k-points) on 4 vCPUs, summing to 86 s.", "Together these used 76 vCPU-minutes."]}}